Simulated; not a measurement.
{"formula": "C14H11NO4", "space_group": "C2/c", "property": "electric field gradients and quadrupole couplings", "method": {"name": "r²SCAN+rVV10", "program": "dft", "known_error": "In our tests on 74 crystals, 83 quadrupole couplings of various elements lay typically 10% from the measured ones, and within 25% four times in five, though small ones can be far off."}, "notes": ["The gradients are for atoms at rest. Vzz is the tensor's principal value of largest size. A coupling is the size of eQVzz/h, for the isotope's tabulated quadrupole moment Q (Stone, IAEA, INDC(NDS)-0833, 2021). A site's number counts its element's sites in the structure's order.", "Our tests had no ²H, and no ¹⁴N in a molecule. Where water or a CH₃, NH₃ or NH₄ group turns, a measured coupling is an average, and can be far smaller.", "The remaining notes are on the crystal's structure and ground state.", "In a crystal of molecules, the gap in r²SCAN+rVV10 was typically 35 to 45% narrower than by G₀W₀ in our tests."], "caution": "Some of these results are doubtful; see the notes after them.", "values": {"sites": {"C1": {"Vzz_1e21_V_per_m2": 3.49, "asymmetry": 0.9}, "C2": {"Vzz_1e21_V_per_m2": -2.78, "asymmetry": 0.55}, "C3": {"Vzz_1e21_V_per_m2": -1.13, "asymmetry": 0.6}, "C4": {"Vzz_1e21_V_per_m2": 2.24, "asymmetry": 0.39}, "C5": {"Vzz_1e21_V_per_m2": 3.51, "asymmetry": 0.23}, "C6": {"Vzz_1e21_V_per_m2": 3.57, "asymmetry": 0.09}, "C7": {"Vzz_1e21_V_per_m2": 2.54, "asymmetry": 0.13}, "H1": {"Vzz_1e21_V_per_m2": 3.12, "asymmetry": 0.23, "isotope": "2H", "quadrupole_coupling_size_MHz": 0.215, "highest_NQR_line_MHz": 0.174}, "H2": {"Vzz_1e21_V_per_m2": 2.27, "asymmetry": 0.17, "isotope": "2H", "quadrupole_coupling_size_MHz": 0.157, "highest_NQR_line_MHz": 0.124}, "H3": {"Vzz_1e21_V_per_m2": 2.84, "asymmetry": 0.07, "isotope": "2H", "quadrupole_coupling_size_MHz": 0.196, "highest_NQR_line_MHz": 0.151}, "H4": {"Vzz_1e21_V_per_m2": 2.9, "asymmetry": 0.04, "isotope": "2H", "quadrupole_coupling_size_MHz": 0.201, "highest_NQR_line_MHz": 0.153}, "H5": {"Vzz_1e21_V_per_m2": 2.85, "asymmetry": 0.05, "isotope": "2H", "quadrupole_coupling_size_MHz": 0.197, "highest_NQR_line_MHz": 0.15}, "H6": {"Vzz_1e21_V_per_m2": 2.89, "asymmetry": 0.07, "isotope": "2H", "quadrupole_coupling_size_MHz": 0.2, "highest_NQR_line_MHz": 0.154}, "O1": {"Vzz_1e21_V_per_m2": -12.7, "asymmetry": 0.48, "isotope": "17O", "quadrupole_coupling_size_MHz": 7.88, "highest_NQR_line_MHz": 2.27}, "O2": {"Vzz_1e21_V_per_m2": 12.8, "asymmetry": 0.21, "isotope": "17O", "quadrupole_coupling_size_MHz": 7.94, "highest_NQR_line_MHz": 2.36}, "N": {"Vzz_1e21_V_per_m2": -7.37, "asymmetry": 0.65, "Vzz_axis": "at 90° to the line to its nearest atom, an H", "isotope": "14N", "quadrupole_coupling_size_MHz": 3.64, "highest_NQR_line_MHz": 3.32}}}, "structure": {"cell": {"a": 12.94, "b": 8.384, "c": 11.205, "beta": 112.86}, "sites": [["C", "8f", 0.0595, 0.2049, 0.0653], ["C", "8f", 0.0663, 0.4564, 0.1935], ["C", "8f", 0.1002, 0.3667, 0.107], ["C", "8f", 0.1071, 0.3869, 0.723], ["C", "8f", 0.1753, 0.4345, 0.0589], ["C", "8f", 0.1785, 0.3224, 0.6706], ["C", "8f", 0.2151, 0.4122, 0.5898], ["H", "4e", 0, 0.2654, 0.25], ["H", "8f", 0.0526, 0.0381, 0.9449], ["H", "8f", 0.0848, 0.3162, 0.79], ["H", "8f", 0.203, 0.3632, -0.0033], ["H", "8f", 0.2073, 0.2007, 0.6953], ["H", "8f", 0.2253, 0.1362, 0.4468], ["O", "8f", 0.0016, 0.1275, 0.1107], ["O", "8f", 0.0888, 0.146, 0.9737], ["N", "4e", 0, 0.3866, 0.25]], "relaxed_in": "r²SCAN+rVV10", "starting_structure": "a measured one from the Crystallography Open Database"}, "ground_state": {"method": "r²SCAN+rVV10", "program": "dft", "energy_above_hull_meV_per_atom": 179, "magnetic_order": "none"}, "notes_on_the_results": {"notes": ["By Löwdin's projections, N's p orbital along the axis of Vzz holds 1.59 electrons, and the two across it 1.24 each on average. These counts move charge from anions to cations, so they compare only between sites with like neighbours, and to about 0.03 electron. In our tests such counts followed large changes of a gradient, but not always those of about 10%.", "Where the asymmetry is near 1, Vzz's sign and axis say little.", "The remaining notes are on the crystal's structure and ground state.", "Its volume ends 7% smaller than in the measured structure from which it began. The calculation leaves out thermal and zero-point expansion."]}, "run_times": {"this_property": ["r²SCAN+rVV10 single point with electric field gradients (60 atoms, 75 k-points): 22 s on 16 vCPUs (Intel Xeon).", "r²SCAN+rVV10 single point (60 atoms, 75 k-points): 49 s on 16 vCPUs (Intel Xeon).", "Together these used 19 vCPU-minutes."]}}